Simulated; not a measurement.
{"material": "amorphous Lu₀.₅Sr₀.₅O₀.₉₁N₀.₂₃ on 4H-SiC", "family": "amorphous insulators on GaN and silicon carbide", "design": {"channel": "4H-SiC", "host": "Lu", "guest": "Sr", "share": 0.5, "nitrogen": 0.2}, "what": "one periodic stack of amorphous Lu₀.₅Sr₀.₅O₀.₉₁N₀.₂₃ and 4H-SiC(0001), with two interfaces", "formula": "Lu22Sr22C120H24N12O49Si120", "method": "Quenched from the melt with the learned potential PET-MAD, and partly relaxed in r²SCAN with the channel's inner planes held. The barriers use this stack's line-up, HSE06 edges for the channel, and dielectric-dependent PBE0 edges for the vibrating glass. The channel is two mirrored halves, whose backs are capped with hydrogen and face each other across a gap.", "check_against_measurements": {"summary": "Barriers for holes were compared with 18 photoemission values from three groups, mostly of simple oxides on GaN. A change of insulator within one group's values was 0.63 eV off, against 1.03 eV for predicting no change, but among the metal oxides alone it was hardly better than predicting no change. Barriers for electrons failed the same check (1.6 eV off, no better than no change), and oxynitrides, the interface's own dipole and the other properties are unchecked.", "properties": {"barrier for holes": {"bar": "missed, with an error in a change of 0.63 eV, where 0.5 was allowed and predicting no change gives 1.03", "least_change_taken_as_resolved": "0.65 eV"}}, "failed": {"barrier for electrons": "an error in a change of 1.63 eV, against a bar of 0.50 and 1.60 for predicting no change"}}, "known_limit": "Against 12 measured cases on GaN and SiC, ten of this method's conduction edges were within about 0.8 eV, as often high as low. MgO's was about 3 eV too low, and that of an oxide of Al and Ti 1.5 eV too high. So a change in the barrier for electrons between insulators was no better than predicting none.", "caveats": ["By our own rule, a cell is partly crystallised if its cations' strongest Bragg peak is over half a perfect crystal's. Glassy ones have 0.15 to 0.4 of it, and some lie between.", "The hybrid's gaps of these glasses can miss those of real films by about 2 eV either way. Silica's is 9.9 eV against a measured 8.9 (Afanas'ev and Stesmans, 2000), and MgO's barriers on GaN are 2.3 eV for holes and 0.1 for electrons, against a measured 1.2 and 2.8 (Supardan and colleagues, 2019)."], "quench_ps": 13.8, "partly_crystallised": false, "strongest_bragg_peak_of_the_cations": 0.233, "barriers_ev": {"electrons": -1.155, "holes": 1.023}, "r2scan_gap_at_one_k_point_ev": 0.109, "largest_force_left_ev_angstrom": 0.184, "structure_from_learned_potential": {"lattice_angstrom": [[9.228, 5.328, 0.0], [-9.228, 5.328, 0.0], [0.0, 0.0, 48.275]], "sites_fractional": [["Si", 0.0007, 0.5003, 0.568], ["Si", 0.1586, 0.8291, 0.5692], ["Si", 0.0073, 0.0034, 0.5685], ["Si", 0.1676, 0.3415, 0.5693], ["Si", 0.3416, 0.7023, 0.5658], ["Si", 0.3376, 0.1674, 0.5693], ["Si", 0.4983, 0.4996, 0.5689], ["Si", 0.6594, 0.8255, 0.5674], ["Si", 0.4793, 0.9721, 0.5661], ["Si", 0.6702, 0.3248, 0.5694], ["Si", 0.8276, 0.6635, 0.5692], ["Si", 0.8279, 0.1488, 0.5711], ["C", 0.1622, 0.6685, 0.5542], ["C", 0.3249, 0.9974, 0.555], ["C", 0.1724, 0.1741, 0.5559], ["C", 0.3337, 0.5113, 0.557], ["C", 0.5084, 0.8344, 0.5496], ["C", 0.5029, 0.3324, 0.5562], ["C", 0.6642, 0.6616, 0.5548], ["C", 0.8347, 0.9919, 0.5552], ["C", 0.6591, 0.1528, 0.5567], ["C", 0.8322, 0.4976, 0.5558], ["C", 0.9958, 0.8312, 0.5555], ["C", 0.9954, 0.3291, 0.5565], ["Si", 0.1657, 0.6669, 0.5153], ["Si", 0.3315, 1.0, 0.5158], ["Si", 0.1677, 0.1683, 0.5162], ["Si", 0.3335, 0.5028, 0.5164], ["Si", 0.5018, 0.8335, 0.513], ["Si", 0.5007, 0.3331, 0.5163], ["Si", 0.6665, 0.6658, 0.5158], ["Si", 0.8334, 0.9986, 0.5161], ["Si", 0.665, 0.1635, 0.5166], ["Si", 0.8327, 0.4996, 0.5161], ["Si", 0.9988, 0.8328, 0.5161], ["Si", 0.9987, 0.3319, 0.5165], ["C", 0.1667, 0.5, 0.5026], ["C", 0.3333, 0.8333, 0.5026], ["C", 0.1667, 1.0, 0.5026], ["C", 0.3333, 0.3333, 0.5026], ["C", 0.5, 0.6667, 0.5026], ["C", 0.5, 0.1667, 0.5026], ["C", 0.6667, 0.5, 0.5026], ["C", 0.8333, 0.8333, 0.5026], ["C", 0.6667, 1.0, 0.5026], ["C", 0.8333, 0.3333, 0.5026], ["C", 0.0, 0.6667, 0.5026], ["C", 0.0, 0.1667, 0.5026], ["Si", 0.1667, 0.5, 0.4634], ["Si", 0.3333, 0.8333, 0.4634], ["Si", 0.1667, 1.0, 0.4634], ["Si", 0.3333, 0.3333, 0.4634], ["Si", 0.5, 0.6667, 0.4634], ["Si", 0.5, 0.1667, 0.4634], ["Si", 0.6667, 0.5, 0.4634], ["Si", 0.8333, 0.8333, 0.4634], ["Si", 0.6667, 1.0, 0.4634], ["Si", 0.8333, 0.3333, 0.4634], ["Si", 0.0, 0.6667, 0.4634], ["Si", 0.0, 0.1667, 0.4634], ["C", 0.1667, 0.6667, 0.4503], ["C", 0.3333, 0.0, 0.4503], ["C", 0.1667, 0.1667, 0.4503], ["C", 0.3333, 0.5, 0.4503], ["C", 0.5, 0.8333, 0.4503], ["C", 0.5, 0.3333, 0.4503], ["C", 0.6667, 0.6667, 0.4503], ["C", 0.8333, 0.0, 0.4503], ["C", 0.6667, 0.1667, 0.4503], ["C", 0.8333, 0.5, 0.4503], ["C", 0.0, 0.8333, 0.4503], ["C", 0.0, 0.3333, 0.4503], ["Si", 0.1667, 0.6667, 0.4112], ["Si", 0.3333, 0.0, 0.4112], ["Si", 0.1667, 0.1667, 0.4112], ["Si", 0.3333, 0.5, 0.4112], ["Si", 0.5, 0.8333, 0.4112], ["Si", 0.5, 0.3333, 0.4112], ["Si", 0.6667, 0.6667, 0.4112], ["Si", 0.8333, 0.0, 0.4112], ["Si", 0.6667, 0.1667, 0.4112], ["Si", 0.8333, 0.5, 0.4112], ["Si", 0.0, 0.8333, 0.4112], ["Si", 0.0, 0.3333, 0.4112], ["C", 1.0, 0.5, 0.3983], ["C", 0.1667, 0.8333, 0.3983], ["C", 0.0, 0.0, 0.3983], ["C", 0.1667, 0.3333, 0.3983], ["C", 0.3333, 0.6667, 0.3983], ["C", 0.3333, 0.1667, 0.3983], ["C", 0.5, 0.5, 0.3983], ["C", 0.6667, 0.8333, 0.3983], ["C", 0.5, 1.0, 0.3983], ["C", 0.6667, 0.3333, 0.3983], ["C", 0.8333, 0.6667, 0.3983], ["C", 0.8333, 0.1667, 0.3983], ["Si", 1.0, 0.5, 0.359], ["Si", 0.1667, 0.8333, 0.359], ["Si", 0.0, 0.0, 0.359], ["Si", 0.1667, 0.3333, 0.359], ["Si", 0.3333, 0.6667, 0.359], ["Si", 0.3333, 0.1667, 0.359], ["Si", 0.5, 0.5, 0.359], ["Si", 0.6667, 0.8333, 0.359], ["Si", 0.5, 1.0, 0.359], ["Si", 0.6667, 0.3333, 0.359], ["Si", 0.8333, 0.6667, 0.359], ["Si", 0.8333, 0.1667, 0.359], ["C", 0.1667, 0.6667, 0.346], ["C", 0.3333, 0.0, 0.346], ["C", 0.1667, 0.1667, 0.346], ["C", 0.3333, 0.5, 0.346], ["C", 0.5, 0.8333, 0.346], ["C", 0.5, 0.3333, 0.346], ["C", 0.6667, 0.6667, 0.346], ["C", 0.8333, 0.0, 0.346], ["C", 0.6667, 0.1667, 0.346], ["C", 0.8333, 0.5, 0.346], ["C", 0.0, 0.8333, 0.346], ["C", 0.0, 0.3333, 0.346], ["H", 0.1667, 0.6667, 0.3238], ["H", 0.3333, 0.0, 0.3238], ["H", 0.1667, 0.1667, 0.3238], ["H", 0.3333, 0.5, 0.3238], ["H", 0.5, 0.8333, 0.3238], ["H", 0.5, 0.3333, 0.3238], ["H", 0.6667, 0.6667, 0.3238], ["H", 0.8333, 0.0, 0.3238], ["H", 0.6667, 0.1667, 0.3238], ["H", 0.8333, 0.5, 0.3238], ["H", 0.0, 0.8333, 0.3238], ["H", 0.0, 0.3333, 0.3238], ["Si", 0.0057, 0.5029, 0.9983], ["Si", 0.1653, 0.838, 0.0086], ["Si", 0.9944, 0.9982, 0.9965], ["Si", 0.163, 0.3307, 0.9989], ["Si", 0.3332, 0.6647, 0.0107], ["Si", 0.3336, 0.1728, 0.9993], ["Si", 0.5032, 0.511, 0.997], ["Si", 0.6655, 0.8403, 0.9987], ["Si", 0.4877, 0.9925, 0.0005], ["Si", 0.6645, 0.3318, 0.998], ["Si", 0.8353, 0.6627, 0.9993], ["Si", 0.8318, 0.1687, 0.9995], ["C", 0.1675, 0.6707, 0.0143], ["C", 0.331, 0.0052, 0.0144], ["C", 0.1635, 0.1654, 0.0122], ["C", 0.3299, 0.4961, 0.0135], ["C", 0.4983, 0.833, 0.0146], ["C", 0.5008, 0.3393, 0.0119], ["C", 0.6706, 0.6729, 0.0119], ["C", 0.8323, 0.0022, 0.0127], ["C", 0.6595, 0.1615, 0.0121], ["C", 0.8351, 0.497, 0.0124], ["C", 0.9971, 0.8334, 0.0132], ["C", 0.0007, 0.3357, 0.0127], ["Si", 0.1655, 0.6664, 0.0541], ["Si", 0.3339, 0.0026, 0.0534], ["Si", 0.1654, 0.1664, 0.0513], ["Si", 0.333, 0.4977, 0.0529], ["Si", 0.5017, 0.8345, 0.0535], ["Si", 0.5008, 0.3353, 0.0511], ["Si", 0.6676, 0.6674, 0.0512], ["Si", 0.8338, 0.0006, 0.0514], ["Si", 0.6657, 0.1662, 0.0515], ["Si", 0.8327, 0.4982, 0.0514], ["Si", 0.9985, 0.834, 0.0527], ["Si", 0.9994, 0.3329, 0.0516], ["C", 0.1667, 0.5, 0.0651], ["C", 0.3333, 0.8333, 0.0651], ["C", 0.1667, 1.0, 0.0651], ["C", 0.3333, 0.3333, 0.0651], ["C", 0.5, 0.6667, 0.0651], ["C", 0.5, 0.1667, 0.0651], ["C", 0.6667, 0.5, 0.0651], ["C", 0.8333, 0.8333, 0.0651], ["C", 0.6667, 1.0, 0.0651], ["C", 0.8333, 0.3333, 0.0651], ["C", 0.0, 0.6667, 0.0651], ["C", 0.0, 0.1667, 0.0651], ["Si", 0.1667, 0.5, 0.1043], ["Si", 0.3333, 0.8333, 0.1043], ["Si", 0.1667, 1.0, 0.1043], ["Si", 0.3333, 0.3333, 0.1043], ["Si", 0.5, 0.6667, 0.1043], ["Si", 0.5, 0.1667, 0.1043], ["Si", 0.6667, 0.5, 0.1043], ["Si", 0.8333, 0.8333, 0.1043], ["Si", 0.6667, 1.0, 0.1043], ["Si", 0.8333, 0.3333, 0.1043], ["Si", 0.0, 0.6667, 0.1043], ["Si", 0.0, 0.1667, 0.1043], ["C", 0.1667, 0.6667, 0.1174], ["C", 0.3333, 0.0, 0.1174], ["C", 0.1667, 0.1667, 0.1174], ["C", 0.3333, 0.5, 0.1174], ["C", 0.5, 0.8333, 0.1174], ["C", 0.5, 0.3333, 0.1174], ["C", 0.6667, 0.6667, 0.1174], ["C", 0.8333, 0.0, 0.1174], ["C", 0.6667, 0.1667, 0.1174], ["C", 0.8333, 0.5, 0.1174], ["C", 0.0, 0.8333, 0.1174], ["C", 0.0, 0.3333, 0.1174], ["Si", 0.1667, 0.6667, 0.1565], ["Si", 0.3333, 0.0, 0.1565], ["Si", 0.1667, 0.1667, 0.1565], ["Si", 0.3333, 0.5, 0.1565], ["Si", 0.5, 0.8333, 0.1565], ["Si", 0.5, 0.3333, 0.1565], ["Si", 0.6667, 0.6667, 0.1565], ["Si", 0.8333, 0.0, 0.1565], ["Si", 0.6667, 0.1667, 0.1565], ["Si", 0.8333, 0.5, 0.1565], ["Si", 0.0, 0.8333, 0.1565], ["Si", 0.0, 0.3333, 0.1565], ["C", 1.0, 0.5, 0.1694], ["C", 0.1667, 0.8333, 0.1694], ["C", 0.0, 0.0, 0.1694], ["C", 0.1667, 0.3333, 0.1694], ["C", 0.3333, 0.6667, 0.1694], ["C", 0.3333, 0.1667, 0.1694], ["C", 0.5, 0.5, 0.1694], ["C", 0.6667, 0.8333, 0.1694], ["C", 0.5, 1.0, 0.1694], ["C", 0.6667, 0.3333, 0.1694], ["C", 0.8333, 0.6667, 0.1694], ["C", 0.8333, 0.1667, 0.1694], ["Si", 1.0, 0.5, 0.2086], ["Si", 0.1667, 0.8333, 0.2086], ["Si", 0.0, 0.0, 0.2086], ["Si", 0.1667, 0.3333, 0.2086], ["Si", 0.3333, 0.6667, 0.2086], ["Si", 0.3333, 0.1667, 0.2086], ["Si", 0.5, 0.5, 0.2086], ["Si", 0.6667, 0.8333, 0.2086], ["Si", 0.5, 1.0, 0.2086], ["Si", 0.6667, 0.3333, 0.2086], ["Si", 0.8333, 0.6667, 0.2086], ["Si", 0.8333, 0.1667, 0.2086], ["C", 0.1667, 0.6667, 0.2217], ["C", 0.3333, 0.0, 0.2217], ["C", 0.1667, 0.1667, 0.2217], ["C", 0.3333, 0.5, 0.2217], ["C", 0.5, 0.8333, 0.2217], ["C", 0.5, 0.3333, 0.2217], ["C", 0.6667, 0.6667, 0.2217], ["C", 0.8333, 0.0, 0.2217], ["C", 0.6667, 0.1667, 0.2217], ["C", 0.8333, 0.5, 0.2217], ["C", 0.0, 0.8333, 0.2217], ["C", 0.0, 0.3333, 0.2217], ["H", 0.1667, 0.6667, 0.2439], ["H", 0.3333, 0.0, 0.2439], ["H", 0.1667, 0.1667, 0.2439], ["H", 0.3333, 0.5, 0.2439], ["H", 0.5, 0.8333, 0.2439], ["H", 0.5, 0.3333, 0.2439], ["H", 0.6667, 0.6667, 0.2439], ["H", 0.8333, 0.0, 0.2439], ["H", 0.6667, 0.1667, 0.2439], ["H", 0.8333, 0.5, 0.2439], ["H", 0.0, 0.8333, 0.2439], ["H", 0.0, 0.3333, 0.2439], ["O", 0.0383, 0.0172, 0.6026], ["O", 0.8266, 0.0875, 0.8007], ["N", 0.4044, 0.2774, 0.8513], ["Sr", 0.5616, 0.3793, 0.6315], ["Sr", 0.2233, 0.6414, 0.8784], ["O", 0.9689, 0.4727, 0.8903], ["Lu", 0.3537, 0.3465, 0.9403], ["O", 0.6374, 0.8542, 0.9662], ["O", 0.7456, 0.2857, 0.7759], ["Sr", 0.4063, 0.4873, 0.817], ["Sr", 0.6232, 0.1101, 0.9374], ["Sr", 0.7837, 0.0513, 0.6922], ["O", 0.6741, 0.0439, 0.7388], ["O", 0.0518, 0.5354, 0.9664], ["Lu", 0.5482, 0.1554, 0.7529], ["O", 0.0694, 0.593, 0.7732], ["O", 0.59, 0.7665, 0.8027], ["O", 0.174, 0.354, 0.6042], ["O", 0.7135, 0.5113, 0.6717], ["Lu", 0.6139, 0.9714, 0.8133], ["Sr", 0.0442, 0.465, 0.8183], ["O", 0.6218, 0.7982, 0.6004], ["O", 0.6654, 0.3232, 0.9648], ["O", 0.023, 0.516, 0.668], ["N", 0.7037, 0.5986, 0.84], ["Sr", 0.3809, 0.7285, 0.9467], ["Lu", 0.8143, 0.3946, 0.6897], ["O", 0.2291, 0.4566, 0.8489], ["Lu", 0.1226, 0.0624, 0.6908], ["O", 0.4183, 0.4539, 0.9008], ["O", 0.172, 0.1737, 0.9142], ["N", 0.9685, 0.3631, 0.726], ["O", 0.4281, 0.244, 0.7725], ["O", 0.4874, 0.4936, 0.6025], ["Sr", 0.8006, 0.9411, 0.8729], ["N", 0.3305, 0.6373, 0.7235], ["Lu", 0.0314, 0.1256, 0.811], ["Sr", 0.8601, 0.4897, 0.9338], ["Lu", 0.2224, 0.1765, 0.7573], ["Lu", 0.1375, 0.3788, 0.6896], ["N", 0.4911, 0.5357, 0.9634], ["O", 0.3432, 0.8674, 0.9106], ["N", 0.0387, 0.1767, 0.6661], ["O", 0.4614, 0.9688, 0.7854], ["O", 0.2201, 0.2634, 0.7173], ["O", 0.8184, 0.3893, 0.8414], ["Sr", 0.9498, 0.3192, 0.6312], ["Sr", 0.1821, 0.9638, 0.9367], ["O", 0.6346, 0.0353, 0.8549], ["O", 0.6296, 0.2707, 0.896], ["Lu", 0.8257, 0.7275, 0.6867], ["O", 0.4372, 0.9523, 0.9686], ["O", 0.8547, 0.6616, 0.9665], ["O", 0.7908, 0.631, 0.7721], ["Lu", 0.2282, 0.2831, 0.8726], ["Sr", 0.1928, 0.8429, 0.7987], ["Lu", 0.9879, 0.1555, 0.939], ["Sr", 0.4647, 0.3651, 0.6967], ["O", 0.0137, 0.518, 0.602], ["O", 0.6861, 0.3139, 0.6032], ["O", 0.1688, 0.3284, 0.9649], ["Sr", 0.5194, 0.8046, 0.7551], ["O", 0.0256, 0.8279, 0.6643], ["Sr", 0.1647, 0.7362, 0.6988], ["Sr", 0.6083, 0.0639, 0.6229], ["Sr", 0.3758, 0.6181, 0.6205], ["O", 0.3469, 0.4906, 0.6681], ["O", 0.9185, 0.6527, 0.719], ["N", 0.0184, 0.9464, 0.7883], ["N", 0.392, 0.8462, 0.5947], ["Sr", 0.7215, 0.7235, 0.9389], ["Lu", 0.9701, 0.8372, 0.7471], ["O", 0.123, 0.8089, 0.603], ["N", 0.1351, 0.3086, 0.7809], ["O", 0.3364, 0.1674, 0.9657], ["Lu", 0.9016, 0.6031, 0.8615], ["N", 0.9839, 0.9822, 0.962], ["Sr", 0.4157, 0.0477, 0.8714], ["Lu", 0.4489, 0.7003, 0.6844], ["O", 0.3116, 0.1622, 0.6636], ["O", 0.6746, 0.7978, 0.6761], ["Lu", 0.7833, 0.7473, 0.8054], ["Lu", 0.8486, 0.4896, 0.7513], ["Sr", 0.2915, 0.9504, 0.6355], ["O", 0.8248, 0.1112, 0.907], ["O", 0.8394, 0.1797, 0.9662], ["Lu", 0.5825, 0.4449, 0.878], ["O", 0.017, 0.1214, 0.8545], ["N", 0.1181, 0.7235, 0.8438], ["O", 0.8198, 0.6605, 0.6042], ["O", 0.1872, 0.9787, 0.7326], ["Lu", 0.1602, 0.4855, 0.751], ["Lu", 0.9746, 0.6489, 0.6286], ["Lu", 0.1816, 0.1924, 0.628], ["O", 0.6541, 0.338, 0.7245], ["Lu", 0.8019, 0.2599, 0.8762], ["O", 0.3463, 0.1646, 0.6041], ["Lu", 0.8649, 0.1895, 0.7597], ["Sr", 0.8222, 0.8967, 0.6271], ["N", 0.8218, 0.1128, 0.6051], ["Sr", 0.6194, 0.3502, 0.8126], ["O", 0.7904, 0.6256, 0.8991], ["O", 0.9083, 0.9239, 0.715], ["O", 0.7277, 0.211, 0.6657], ["O", 0.3688, 0.8167, 0.6653]]}, "structure_after_r2scan": {"lattice_angstrom": [[9.228, 5.328, 0.0], [-9.228, 5.328, 0.0], [0.0, 0.0, 48.275]], "sites_fractional": [["Si", 0.0006, 0.5001, 0.5678], ["Si", 0.1587, 0.8291, 0.5683], ["Si", 0.0079, 0.0042, 0.5679], ["Si", 0.1693, 0.3401, 0.5687], ["Si", 0.3422, 0.7012, 0.5652], ["Si", 0.3396, 0.1662, 0.5683], ["Si", 0.4979, 0.4995, 0.568], ["Si", 0.6594, 0.8253, 0.5667], ["Si", 0.4811, 0.9729, 0.566], ["Si", 0.669, 0.3282, 0.569], ["Si", 0.8275, 0.6651, 0.5679], ["Si", 0.8281, 0.1517, 0.5708], ["C", 0.1624, 0.6675, 0.554], ["C", 0.3262, 0.9965, 0.5546], ["C", 0.1734, 0.1734, 0.5555], ["C", 0.3336, 0.5109, 0.5564], ["C", 0.5094, 0.8353, 0.5493], ["C", 0.5027, 0.3331, 0.5555], ["C", 0.6636, 0.6618, 0.5541], ["C", 0.8347, 0.9934, 0.5554], ["C", 0.6598, 0.1557, 0.5569], ["C", 0.833, 0.4989, 0.5555], ["C", 0.9961, 0.8323, 0.5549], ["C", 0.9968, 0.3296, 0.5565], ["Si", 0.1656, 0.6665, 0.5152], ["Si", 0.3318, 0.9997, 0.5155], ["Si", 0.168, 0.1681, 0.516], ["Si", 0.3333, 0.5031, 0.5162], ["Si", 0.502, 0.8337, 0.5128], ["Si", 0.5008, 0.3333, 0.5161], ["Si", 0.6664, 0.6659, 0.5155], ["Si", 0.8334, 0.9985, 0.5161], ["Si", 0.6647, 0.1636, 0.5166], ["Si", 0.8329, 0.4997, 0.516], ["Si", 0.9989, 0.8331, 0.5158], ["Si", 0.9989, 0.332, 0.5165], ["C", 0.1667, 0.5, 0.5026], ["C", 0.3333, 0.8333, 0.5026], ["C", 0.1667, 1.0, 0.5026], ["C", 0.3333, 0.3333, 0.5026], ["C", 0.5, 0.6667, 0.5026], ["C", 0.5, 0.1667, 0.5026], ["C", 0.6667, 0.5, 0.5026], ["C", 0.8333, 0.8333, 0.5026], ["C", 0.6667, 1.0, 0.5026], ["C", 0.8333, 0.3333, 0.5026], ["C", 0.0, 0.6667, 0.5026], ["C", 0.0, 0.1667, 0.5026], ["Si", 0.1667, 0.5, 0.4634], ["Si", 0.3333, 0.8333, 0.4634], ["Si", 0.1667, 1.0, 0.4634], ["Si", 0.3333, 0.3333, 0.4634], ["Si", 0.5, 0.6667, 0.4634], ["Si", 0.5, 0.1667, 0.4634], ["Si", 0.6667, 0.5, 0.4634], ["Si", 0.8333, 0.8333, 0.4634], ["Si", 0.6667, 1.0, 0.4634], ["Si", 0.8333, 0.3333, 0.4634], ["Si", 0.0, 0.6667, 0.4634], ["Si", 0.0, 0.1667, 0.4634], ["C", 0.1667, 0.6667, 0.4503], ["C", 0.3333, 0.0, 0.4503], ["C", 0.1667, 0.1667, 0.4503], ["C", 0.3333, 0.5, 0.4503], ["C", 0.5, 0.8333, 0.4503], ["C", 0.5, 0.3333, 0.4503], ["C", 0.6667, 0.6667, 0.4503], ["C", 0.8333, 0.0, 0.4503], ["C", 0.6667, 0.1667, 0.4503], ["C", 0.8333, 0.5, 0.4503], ["C", 0.0, 0.8333, 0.4503], ["C", 0.0, 0.3333, 0.4503], ["Si", 0.1667, 0.6667, 0.4112], ["Si", 0.3333, 0.0, 0.4112], ["Si", 0.1667, 0.1667, 0.4112], ["Si", 0.3333, 0.5, 0.4112], ["Si", 0.5, 0.8333, 0.4112], ["Si", 0.5, 0.3333, 0.4112], ["Si", 0.6667, 0.6667, 0.4112], ["Si", 0.8333, 0.0, 0.4112], ["Si", 0.6667, 0.1667, 0.4112], ["Si", 0.8333, 0.5, 0.4112], ["Si", 0.0, 0.8333, 0.4112], ["Si", 0.0, 0.3333, 0.4112], ["C", 1.0, 0.5, 0.3983], ["C", 0.1667, 0.8333, 0.3983], ["C", 0.0, 0.0, 0.3983], ["C", 0.1667, 0.3333, 0.3983], ["C", 0.3333, 0.6667, 0.3983], ["C", 0.3333, 0.1667, 0.3983], ["C", 0.5, 0.5, 0.3983], ["C", 0.6667, 0.8333, 0.3983], ["C", 0.5, 1.0, 0.3983], ["C", 0.6667, 0.3333, 0.3983], ["C", 0.8333, 0.6667, 0.3983], ["C", 0.8333, 0.1667, 0.3983], ["Si", 1.0, 0.5, 0.359], ["Si", 0.1667, 0.8333, 0.359], ["Si", 0.0, 0.0, 0.359], ["Si", 0.1667, 0.3333, 0.359], ["Si", 0.3333, 0.6667, 0.359], ["Si", 0.3333, 0.1667, 0.359], ["Si", 0.5, 0.5, 0.359], ["Si", 0.6667, 0.8333, 0.359], ["Si", 0.5, 1.0, 0.359], ["Si", 0.6667, 0.3333, 0.359], ["Si", 0.8333, 0.6667, 0.359], ["Si", 0.8333, 0.1667, 0.359], ["C", 0.1667, 0.6667, 0.346], ["C", 0.3333, 0.0, 0.346], ["C", 0.1667, 0.1667, 0.346], ["C", 0.3333, 0.5, 0.346], ["C", 0.5, 0.8333, 0.346], ["C", 0.5, 0.3333, 0.346], ["C", 0.6667, 0.6667, 0.346], ["C", 0.8333, 0.0, 0.346], ["C", 0.6667, 0.1667, 0.346], ["C", 0.8333, 0.5, 0.346], ["C", 0.0, 0.8333, 0.346], ["C", 0.0, 0.3333, 0.346], ["H", 0.1667, 0.6667, 0.3238], ["H", 0.3333, 0.0, 0.3238], ["H", 0.1667, 0.1667, 0.3238], ["H", 0.3333, 0.5, 0.3238], ["H", 0.5, 0.8333, 0.3238], ["H", 0.5, 0.3333, 0.3238], ["H", 0.6667, 0.6667, 0.3238], ["H", 0.8333, 0.0, 0.3238], ["H", 0.6667, 0.1667, 0.3238], ["H", 0.8333, 0.5, 0.3238], ["H", 0.0, 0.8333, 0.3238], ["H", 0.0, 0.3333, 0.3238], ["Si", 0.009, 0.5048, 0.9983], ["Si", 0.1663, 0.8369, 0.0087], ["Si", 0.9964, 0.9965, 0.9966], ["Si", 0.1651, 0.3311, 0.9986], ["Si", 0.334, 0.6645, 0.011], ["Si", 0.3349, 0.1721, 0.9996], ["Si", 0.5044, 0.5108, 0.9968], ["Si", 0.6667, 0.8405, 0.9982], ["Si", 0.4866, 0.9916, 0.0002], ["Si", 0.665, 0.3303, 0.9972], ["Si", 0.8363, 0.6621, 0.9987], ["Si", 0.8349, 0.1692, 0.999], ["C", 0.1685, 0.67, 0.0148], ["C", 0.3318, 0.0051, 0.0145], ["C", 0.1649, 0.1654, 0.012], ["C", 0.3316, 0.4966, 0.0132], ["C", 0.4995, 0.8334, 0.0143], ["C", 0.5026, 0.3391, 0.0116], ["C", 0.6716, 0.6728, 0.0114], ["C", 0.8338, 0.0023, 0.0122], ["C", 0.6611, 0.161, 0.0114], ["C", 0.8358, 0.4962, 0.0118], ["C", 0.9974, 0.8319, 0.013], ["C", 0.0025, 0.3362, 0.0123], ["Si", 0.1655, 0.6663, 0.0544], ["Si", 0.3336, 0.0024, 0.0534], ["Si", 0.1654, 0.1663, 0.0512], ["Si", 0.3332, 0.4976, 0.0529], ["Si", 0.5019, 0.8344, 0.0534], ["Si", 0.5012, 0.3354, 0.0509], ["Si", 0.6681, 0.6674, 0.0509], ["Si", 0.8341, 0.0005, 0.0512], ["Si", 0.6657, 0.1658, 0.0511], ["Si", 0.8326, 0.4978, 0.0511], ["Si", 0.9987, 0.8337, 0.0526], ["Si", 0.9995, 0.3329, 0.0514], ["C", 0.1667, 0.5, 0.0651], ["C", 0.3333, 0.8333, 0.0651], ["C", 0.1667, 1.0, 0.0651], ["C", 0.3333, 0.3333, 0.0651], ["C", 0.5, 0.6667, 0.0651], ["C", 0.5, 0.1667, 0.0651], ["C", 0.6667, 0.5, 0.0651], ["C", 0.8333, 0.8333, 0.0651], ["C", 0.6667, 1.0, 0.0651], ["C", 0.8333, 0.3333, 0.0651], ["C", 0.0, 0.6667, 0.0651], ["C", 0.0, 0.1667, 0.0651], ["Si", 0.1667, 0.5, 0.1043], ["Si", 0.3333, 0.8333, 0.1043], ["Si", 0.1667, 1.0, 0.1043], ["Si", 0.3333, 0.3333, 0.1043], ["Si", 0.5, 0.6667, 0.1043], ["Si", 0.5, 0.1667, 0.1043], ["Si", 0.6667, 0.5, 0.1043], ["Si", 0.8333, 0.8333, 0.1043], ["Si", 0.6667, 1.0, 0.1043], ["Si", 0.8333, 0.3333, 0.1043], ["Si", 0.0, 0.6667, 0.1043], ["Si", 0.0, 0.1667, 0.1043], ["C", 0.1667, 0.6667, 0.1174], ["C", 0.3333, 0.0, 0.1174], ["C", 0.1667, 0.1667, 0.1174], ["C", 0.3333, 0.5, 0.1174], ["C", 0.5, 0.8333, 0.1174], ["C", 0.5, 0.3333, 0.1174], ["C", 0.6667, 0.6667, 0.1174], ["C", 0.8333, 0.0, 0.1174], ["C", 0.6667, 0.1667, 0.1174], ["C", 0.8333, 0.5, 0.1174], ["C", 0.0, 0.8333, 0.1174], ["C", 0.0, 0.3333, 0.1174], ["Si", 0.1667, 0.6667, 0.1565], ["Si", 0.3333, 0.0, 0.1565], ["Si", 0.1667, 0.1667, 0.1565], ["Si", 0.3333, 0.5, 0.1565], ["Si", 0.5, 0.8333, 0.1565], ["Si", 0.5, 0.3333, 0.1565], ["Si", 0.6667, 0.6667, 0.1565], ["Si", 0.8333, 0.0, 0.1565], ["Si", 0.6667, 0.1667, 0.1565], ["Si", 0.8333, 0.5, 0.1565], ["Si", 0.0, 0.8333, 0.1565], ["Si", 0.0, 0.3333, 0.1565], ["C", 1.0, 0.5, 0.1694], ["C", 0.1667, 0.8333, 0.1694], ["C", 0.0, 0.0, 0.1694], ["C", 0.1667, 0.3333, 0.1694], ["C", 0.3333, 0.6667, 0.1694], ["C", 0.3333, 0.1667, 0.1694], ["C", 0.5, 0.5, 0.1694], ["C", 0.6667, 0.8333, 0.1694], ["C", 0.5, 1.0, 0.1694], ["C", 0.6667, 0.3333, 0.1694], ["C", 0.8333, 0.6667, 0.1694], ["C", 0.8333, 0.1667, 0.1694], ["Si", 1.0, 0.5, 0.2086], ["Si", 0.1667, 0.8333, 0.2086], ["Si", 0.0, 0.0, 0.2086], ["Si", 0.1667, 0.3333, 0.2086], ["Si", 0.3333, 0.6667, 0.2086], ["Si", 0.3333, 0.1667, 0.2086], ["Si", 0.5, 0.5, 0.2086], ["Si", 0.6667, 0.8333, 0.2086], ["Si", 0.5, 1.0, 0.2086], ["Si", 0.6667, 0.3333, 0.2086], ["Si", 0.8333, 0.6667, 0.2086], ["Si", 0.8333, 0.1667, 0.2086], ["C", 0.1667, 0.6667, 0.2217], ["C", 0.3333, 0.0, 0.2217], ["C", 0.1667, 0.1667, 0.2217], ["C", 0.3333, 0.5, 0.2217], ["C", 0.5, 0.8333, 0.2217], ["C", 0.5, 0.3333, 0.2217], ["C", 0.6667, 0.6667, 0.2217], ["C", 0.8333, 0.0, 0.2217], ["C", 0.6667, 0.1667, 0.2217], ["C", 0.8333, 0.5, 0.2217], ["C", 0.0, 0.8333, 0.2217], ["C", 0.0, 0.3333, 0.2217], ["H", 0.1667, 0.6667, 0.2439], ["H", 0.3333, 0.0, 0.2439], ["H", 0.1667, 0.1667, 0.2439], ["H", 0.3333, 0.5, 0.2439], ["H", 0.5, 0.8333, 0.2439], ["H", 0.5, 0.3333, 0.2439], ["H", 0.6667, 0.6667, 0.2439], ["H", 0.8333, 0.0, 0.2439], ["H", 0.6667, 0.1667, 0.2439], ["H", 0.8333, 0.5, 0.2439], ["H", 0.0, 0.8333, 0.2439], ["H", 0.0, 0.3333, 0.2439], ["O", 0.0383, 0.0193, 0.6019], ["O", 0.8602, 0.0724, 0.7988], ["N", 0.4247, 0.2661, 0.8505], ["Sr", 0.5721, 0.4036, 0.6324], ["Sr", 0.237, 0.6245, 0.8795], ["O", 0.9826, 0.4615, 0.8915], ["Lu", 0.3595, 0.3415, 0.9408], ["O", 0.6392, 0.8549, 0.9653], ["O", 0.7859, 0.2874, 0.7757], ["Sr", 0.4423, 0.4882, 0.8187], ["Sr", 0.6309, 0.0938, 0.9384], ["Sr", 0.821, 0.055, 0.6918], ["O", 0.7133, 0.0472, 0.7377], ["O", 0.0615, 0.5436, 0.9664], ["Lu", 0.5926, 0.1582, 0.7523], ["O", 0.1071, 0.5955, 0.7726], ["O", 0.6239, 0.7596, 0.802], ["O", 0.1801, 0.3487, 0.6034], ["O", 0.7856, 0.5317, 0.665], ["Lu", 0.6503, 0.9657, 0.8132], ["Sr", 0.0674, 0.4528, 0.8179], ["O", 0.6216, 0.7985, 0.5996], ["O", 0.6649, 0.318, 0.9638], ["O", 0.078, 0.5055, 0.6706], ["N", 0.7233, 0.5777, 0.8371], ["Sr", 0.3714, 0.7151, 0.9496], ["Lu", 0.8622, 0.4041, 0.6896], ["O", 0.2506, 0.4457, 0.8486], ["Lu", 0.1597, 0.0648, 0.6901], ["O", 0.4324, 0.4397, 0.9002], ["O", 0.18, 0.164, 0.9141], ["N", 0.007, 0.3673, 0.7265], ["O", 0.4668, 0.2443, 0.7703], ["O", 0.485, 0.4935, 0.6015], ["Sr", 0.8307, 0.9309, 0.8744], ["N", 0.3722, 0.6373, 0.7227], ["Lu", 0.0678, 0.1197, 0.8106], ["Sr", 0.8648, 0.4828, 0.9345], ["Lu", 0.2571, 0.1695, 0.757], ["Lu", 0.1763, 0.3813, 0.6889], ["N", 0.4929, 0.5347, 0.9628], ["O", 0.3591, 0.8521, 0.9098], ["N", 0.07, 0.1779, 0.6658], ["O", 0.5041, 0.9713, 0.7847], ["O", 0.2597, 0.2615, 0.7171], ["O", 0.8419, 0.3721, 0.8413], ["Sr", 0.9745, 0.3213, 0.631], ["Sr", 0.1896, 0.9565, 0.9389], ["O", 0.6581, 0.0256, 0.8546], ["O", 0.6457, 0.2585, 0.8956], ["Lu", 0.868, 0.734, 0.6863], ["O", 0.4317, 0.949, 0.9683], ["O", 0.8544, 0.6581, 0.9657], ["O", 0.8281, 0.6399, 0.7695], ["Lu", 0.2475, 0.2707, 0.8725], ["Sr", 0.2271, 0.8372, 0.799], ["Lu", 0.9979, 0.1518, 0.9395], ["Sr", 0.4971, 0.3565, 0.698], ["O", 0.0114, 0.5153, 0.602], ["O", 0.6807, 0.3231, 0.6028], ["O", 0.1741, 0.3299, 0.9643], ["Sr", 0.5671, 0.8067, 0.7541], ["O", 0.061, 0.8349, 0.6633], ["Sr", 0.2057, 0.7353, 0.6983], ["Sr", 0.6184, 0.0909, 0.6247], ["Sr", 0.3805, 0.6245, 0.6209], ["O", 0.3917, 0.4878, 0.6672], ["O", 0.9562, 0.6491, 0.7174], ["N", 0.0647, 0.9477, 0.7867], ["N", 0.3906, 0.8418, 0.5937], ["Sr", 0.7186, 0.7166, 0.9385], ["Lu", 0.0098, 0.8362, 0.7462], ["O", 0.1226, 0.809, 0.602], ["N", 0.162, 0.2998, 0.7794], ["O", 0.339, 0.1652, 0.9658], ["Lu", 0.9185, 0.5865, 0.8611], ["N", 0.9901, 0.9787, 0.9619], ["Sr", 0.4377, 0.0335, 0.8721], ["Lu", 0.4872, 0.6974, 0.6834], ["O", 0.3462, 0.1626, 0.663], ["O", 0.7122, 0.7988, 0.6754], ["Lu", 0.8177, 0.7408, 0.8049], ["Lu", 0.8882, 0.491, 0.7515], ["Sr", 0.2979, 0.9376, 0.6342], ["O", 0.8357, 0.0957, 0.907], ["O", 0.8484, 0.1823, 0.9655], ["Lu", 0.599, 0.43, 0.8785], ["O", 0.0383, 0.1086, 0.8539], ["N", 0.132, 0.7008, 0.8426], ["O", 0.8175, 0.6649, 0.6027], ["O", 0.2252, 0.978, 0.7303], ["Lu", 0.2005, 0.4872, 0.7511], ["Lu", 0.9656, 0.6471, 0.6269], ["Lu", 0.1966, 0.1892, 0.6265], ["O", 0.6959, 0.343, 0.7234], ["Lu", 0.8206, 0.2475, 0.8773], ["O", 0.3523, 0.1593, 0.6029], ["Lu", 0.9074, 0.1909, 0.7593], ["Sr", 0.8222, 0.9006, 0.6261], ["N", 0.8205, 0.1194, 0.605], ["Sr", 0.6382, 0.3279, 0.8139], ["O", 0.8015, 0.6197, 0.8976], ["O", 0.9443, 0.9262, 0.7151], ["O", 0.766, 0.2174, 0.6662], ["O", 0.4006, 0.8063, 0.6628]]}, "definitions": "The barrier for holes is the channel's valence edge less the insulator's, and that for electrons is the insulator's conduction edge less the channel's. By our own rule, the glass's valence edge passes over one filled level for every 20 anions, which in oxides usually puts it 0.2 to 0.7 eV under the highest, and with nitrogen can put it further. Its conduction edge passes over up to as many empty levels that are spread over fewer than ten atoms.", "run_times": ["r²SCAN and HSE06 on the channel's crystal (8 atoms): 8 s on 16 vCPUs (Intel Xeon).", "melt, quench and vibrations of the glass with PET-MAD, 6 runs (98 atoms): 769 to 1,859 s each on 4 vCPUs (AMD EPYC, Intel Xeon).", "r²SCAN relaxation of the glass in the DFT code, 6 runs (98 atoms): 240 to 735 s each on 16 vCPUs (AMD EPYC).", "levels of the glass in the DFT code, once with HSE06 and twice with dielectric-dependent PBE0, 6 runs (98 atoms): 498 to 1,019 s each on 16 vCPUs (AMD EPYC, Intel Xeon).", "melt and quench of the insulator on the channel with PET-MAD, 10 runs (273 atoms): 699 to 1,386 s each on 16 vCPUs (AMD EPYC, Intel Xeon).", "r²SCAN relaxation of the stack in the DFT code, 10 runs (369 atoms): 348 to 1,067 s each on 16 vCPUs (AMD EPYC, Intel Xeon)."]}